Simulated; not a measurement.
{"formula": "Ag2Ga5Al5", "space_group": "C2/m", "property": "electric field gradients and quadrupole couplings", "method": {"name": "r²SCAN", "program": "dft", "known_error": "In our tests on 74 crystals, 83 quadrupole couplings of various elements lay typically 10% from the measured ones, and within 25% four times in five, though small ones can be far off."}, "notes": ["The gradients are for atoms at rest. Vzz is the tensor's principal value of largest size. A coupling is the size of eQVzz/h, for the isotope's tabulated quadrupole moment Q (Stone, IAEA, INDC(NDS)-0833, 2021). A site's number counts its element's sites in the structure's order."], "caution": "Some of these results are doubtful; see the notes after them.", "values": {"sites": {"Ag": {"Vzz_1e21_V_per_m2": -3.27, "asymmetry": 0.79}, "Ga1": {"Vzz_1e21_V_per_m2": -8.18, "asymmetry": 0.91, "isotope": "69Ga", "quadrupole_coupling_size_MHz": 33.8, "highest_NQR_line_MHz": 19.1}, "Ga2": {"Vzz_1e21_V_per_m2": 3.35, "asymmetry": 0.61, "isotope": "69Ga", "quadrupole_coupling_size_MHz": 13.8, "highest_NQR_line_MHz": 7.34}, "Ga3": {"Vzz_1e21_V_per_m2": -4.27, "asymmetry": 0.48, "isotope": "69Ga", "quadrupole_coupling_size_MHz": 17.6, "highest_NQR_line_MHz": 9.16}, "Al1": {"Vzz_1e21_V_per_m2": -1.4, "asymmetry": 0.42, "Vzz_axis": "at 13° to its shortest bond (to Ag)", "isotope": "27Al", "quadrupole_coupling_size_MHz": 4.98, "highest_NQR_line_MHz": 1.45}, "Al2": {"Vzz_1e21_V_per_m2": 0.81, "asymmetry": 0.62, "Vzz_axis": "towards a neighbouring Ga", "isotope": "27Al", "quadrupole_coupling_size_MHz": 2.85, "highest_NQR_line_MHz": 0.804}, "Al3": {"Vzz_1e21_V_per_m2": -1.21, "asymmetry": 0.72, "Vzz_axis": "at 21° to its shortest bond (to Ag)", "isotope": "27Al", "quadrupole_coupling_size_MHz": 4.28, "highest_NQR_line_MHz": 1.19}}}, "structure": {"cell": {"a": 12.992, "b": 2.94, "c": 11.032, "beta": 98.05}, "sites": [["Ag", "4i", 0.473, 0, 0.2596], ["Ga", "2a", 0, 0, 0], ["Ga", "4i", 0.1489, 0, 0.3785], ["Ga", "4i", 0.3065, 0, 0.0993], ["Al", "2d", 0, 0.5, 0.5], ["Al", "4i", 0.1714, 0, 0.6335], ["Al", "4i", 0.3541, 0, 0.8476]], "relaxed_in": "r²SCAN", "starting_structure": "a calculated one from the Alexandria database"}, "ground_state": {"method": "r²SCAN", "program": "dft", "energy_above_hull_meV_per_atom": 132, "magnetic_order": "none"}, "notes_on_the_results": {"notes": ["By Löwdin's projections, Al1's p orbital along the axis of Vzz holds 0.77 electrons, and the two across it 0.63 each on average; Al2's p orbital along the axis of Vzz holds 0.62 electrons, and the two across it 0.69 each on average; Al3's p orbital along the axis of Vzz holds 0.74 electrons, and the two across it 0.64 each on average. These counts move charge from anions to cations, so they compare only between sites with like neighbours, and to about 0.03 electron. In our tests an imbalance of under 0.2 electron followed the gradient poorly.", "At Ag, Ga1, Ga2 and Ga3, a coarser mesh of k-points may change the gradient by up to a quarter, or by 0.04 × 10²¹ V/m² where it is small.", "Where the asymmetry is near 1, Vzz's sign and axis say little."]}, "run_times": {"this_property": ["r²SCAN single point with electric field gradients, 2 runs (12 atoms): 15 s (480 k-points) and 20 s (960 k-points) on 16 vCPUs (Intel Xeon).", "r²SCAN single point (12 atoms, 480 k-points): 27 s on 16 vCPUs (Intel Xeon).", "Together these used 17 vCPU-minutes."]}}